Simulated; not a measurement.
{"formula": "Ba2InNbO6", "space_group": "Fm-3m", "property": "lattice thermal conductivity", "of": {"temperature_K": 300}, "method": {"name": "the phonons' Boltzmann equation with three-phonon, four-phonon and isotope scattering, and wave-like tunnelling between branches, on forces from r²SCAN", "program": "The DFT code, phono3py 4.13 and FourPhonon 1.3, with our own scripts for the force constants", "known_error": "In our test of r²SCAN near 300 K on 44 crystals that are bonded in three dimensions, it lay typically 13% above single crystals' measured values and 50% above polycrystals', and one in ten was off by a factor of 2."}, "notes": ["The crystal is taken as perfectly ordered, and any mixing of its elements on one kind of site, as in a solid solution, would usually lower the conductivity, and greatly if their masses differ widely.", "The conductivity is a mean over directions, for the perfect lattice as it is at 0 K, whether or not that survives to this temperature.", "The force constants were fitted to the forces in 52 randomly displaced supercells, with Born charges found by perturbation theory with r²SCAN.", "The strongest bonds set the cubic forces' share, which says little of a loosely held atom.", "The carriers' medians are weighted by the heat that each mode carries, and that of the free path needn't be the product of the other two. These medians follow whichever modes still carry the heat, so more scattering can raise them.", "Branches are counted from the lowest at each wavevector.", "The phonons' mesh has 729 wavevectors, and a listed mode's share of the heat is that of all its equivalent wavevectors together. The modes nearest Γ also stand for the longer waves that the mesh misses, so their shares, and those of the lowest frequencies, depend on the mesh.", "Tunnelling between branches is in the conductivity, and is left out of the shares of the heat and of the medians.", "The grains' walls are taken to scatter every phonon.", "Wavevectors q are in the reciprocal axes of the conventional cell.", "The remaining notes are on the crystal's structure and ground state.", "In a wide-gap oxide of Ti, V, Nb, Ta, Mo or W, the gap in r²SCAN is typically 0 to 15% below the measured edge of absorption, by our tests."], "structure": {"cell": {"a": 8.307}, "sites": [["Ba", "8c", 0.25, 0.25, 0.25], ["In", "4a", 0, 0, 0], ["Nb", "4b", 0.5, 0.5, 0.5], ["O", "24e", 0.2603, 0, 0]], "relaxed_in": "r²SCAN", "starting_structure": "a calculated one from the Materials Project"}, "values": {"conductivity_W_per_m_K": 5.6, "isotopically_pure_conductivity_W_per_m_K": 5.6, "conductivity_in_100_nm_grains_W_per_m_K": 4.3, "frequency_below_which_heat_is_carried_in_100_nm_grains_cm-1": {"50%": 131, "90%": 255}, "percent_of_heat_by_the_lowest_three_branches_in_100_nm_grains": 39, "lattice_thermal_diffusivity_mm2_per_s": 2.3, "isochoric_heat_capacity_MJ_per_m3_K": 2.39, "heat_carriers": {"median_free_path_nm": 9.0, "median_speed_km_per_s": 3.2, "median_lifetime_ps": 4.5, "percent_of_heat_capacity_that_carries_half_the_heat": 2.6}, "frequency_below_which_heat_is_carried_cm-1": {"50%": 85, "90%": 222}, "percent_of_heat_by_frequency_cm-1": {"0 to 50": 29, "50 to 100": 25, "100 to 150": 19, "150 to 200": 14, "200 to 250": 5, "250 to 300": 2, "300 to 350": 2, "over 350": 4}, "percent_of_heat_by_branch": {"1": 14, "2": 15, "3": 23, "4": 1, "5": 1, "6": 2, "7 to 30": 44}, "modes_that_carry_the_most_heat": [{"branch": 3, "at": "q = (1/9, 1/9, 1/9)", "equivalent_wavevectors": 8, "frequency_cm-1": 48, "speed_km_per_s": 6.0, "lifetime_ps": 25, "percent_of_heat": 10.2}, {"branch": 3, "at": "q = (2/9, 0, 0)", "equivalent_wavevectors": 6, "frequency_cm-1": 55, "speed_km_per_s": 5.7, "lifetime_ps": 17, "percent_of_heat": 4.2}, {"branch": 3, "at": "q = (1/3, 1/9, 1/9)", "equivalent_wavevectors": 24, "frequency_cm-1": 85, "speed_km_per_s": 4.4, "lifetime_ps": 8.9, "percent_of_heat": 4.0}, {"branch": 3, "at": "q = (2/9, 2/9, 0)", "equivalent_wavevectors": 12, "frequency_cm-1": 75, "speed_km_per_s": 5.0, "lifetime_ps": 11, "percent_of_heat": 3.5}, {"branch": 1, "at": "q = (1/9, 1/9, 1/9)", "equivalent_wavevectors": 8, "frequency_cm-1": 27, "speed_km_per_s": 3.4, "lifetime_ps": 26, "percent_of_heat": 3.2}, {"branch": 2, "at": "q = (1/9, 1/9, 1/9)", "equivalent_wavevectors": 8, "frequency_cm-1": 27, "speed_km_per_s": 3.4, "lifetime_ps": 26, "percent_of_heat": 3.2}, {"branch": 2, "at": "q = (2/9, 0, 0)", "equivalent_wavevectors": 6, "frequency_cm-1": 31, "speed_km_per_s": 3.3, "lifetime_ps": 33, "percent_of_heat": 2.7}, {"branch": 1, "at": "q = (2/9, 0, 0)", "equivalent_wavevectors": 6, "frequency_cm-1": 31, "speed_km_per_s": 3.3, "lifetime_ps": 33, "percent_of_heat": 2.7}], "heat_capacity_weighted_anharmonic_linewidth_percent_of_frequency": 2.5, "cubic_forces_at_classical_thermal_displacements_percent_of_harmonic": 15, "four_phonon_percent_of_heat_carrying_phonons_scattering": 14, "tunnelling_percent_of_conductivity": 7}, "ground_state": {"method": "r²SCAN", "program": "dft", "energy_above_hull_meV_per_atom": 0, "magnetic_order": "none"}, "notes_on_the_results": {"notes": ["The conductivity would be 18% higher without four-phonon scattering, and 1% lower in the relaxation-time approximation.", "Our own correction for the longest sound waves, which phono3py's mesh samples poorly, gives 12% of the conductivity.", "Tunnelling isn't calculated again for the mean values without four-phonon scattering, with one isotope of each element and in grains, but is held at 0.41 W/(m K).", "By the fitted force constants, the lowest optical mode at Γ is 69 cm⁻¹, with 100% of its kinetic energy on O; and the lowest mode of the waves that double the cell, at L, is 84 cm⁻¹, moving the atoms mostly across the wavevector, with 90% of its kinetic energy on Ba.", "A separate calculation of its harmonic spectrum, by frozen waves, found no imaginary mode at its own wavevectors."]}, "run_times": {"this_property": ["Drawing of randomly displaced supercells: 1 s on 4 vCPUs (Intel Xeon).", "r²SCAN single point, 32 runs: from 13 s (30 atoms, 12 k-points) to 38 s (40 atoms, 12 k-points) on 4 vCPUs (AMD EPYC), summing to 12 min.", "r²SCAN single point, 24 runs (50 atoms): from 9 s (9 k-points) to 16 s (12 k-points) on 16 vCPUs (AMD EPYC), summing to 4.6 min.", "r²SCAN DFPT permittivity and Born charges with their ground state (10 atoms, 4×4×4 k-mesh, further k-points of its own for the field's response): 10 s on 4 vCPUs (Intel Xeon 6975P-C).", "phono3py and FourPhonon, phonon Boltzmann transport with three-phonon scattering and randomly sampled four-phonon processes, after a fit of force constants to given forces (10 atoms, 729 three-phonon q-points): 45 s on 16 vCPUs (AMD EPYC).", "Together these used 2.2 vCPU-hours."]}}